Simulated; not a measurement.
{"formula": "Ba3Sc2MoO9", "space_group": "P-3m1", "property": "Seebeck coefficient against doping and temperature", "of": {"carriers": "electrons"}, "method": {"name": "Boltzmann equation at a constant relaxation time, on HSE06's bands with spin–orbit coupling, as our own script fitted them to its levels and r²SCAN's", "program": "The DFT code and BoltzTraP2 26.3.1", "known_error": "In our only tests with gaps over 1 eV in r²SCAN, on three oxides and TiCoSb, whose gaps reach 2.2 eV, it fell short of all 14 measured coefficients, typically by a third."}, "notes": ["BoltzTraP2 interpolated the bands from 99 k-points that symmetry leaves distinct, and misses further points near the edges by about 1 meV.", "Each mass is that of one parabolic band with as many electrons and the same conductivity or Seebeck coefficient.", "The values without an axis are for grains of all orientations side by side.", "While one sign of carrier conducts, the coefficient depends on how the relaxation time changes with energy, and not on its length. The second set of values has scattering in proportion to the density of states, which in doped crystals missed measurements by more, nearly always falling short, and sometimes had the wrong sign.", "Doping only moves the Fermi level in the static crystal's bands, which is crude at 10²¹ per cm³. Phonon drag and polarons are left out, and whether the crystal can be so doped or so heated isn't calculated.", "The remaining notes are on the crystal's structure and ground state.", "The gap in r²SCAN is typically 20 to 30% too narrow, by our tests."], "caution": "Some of these results are doubtful; see the notes after them.", "structure": {"cell": {"a": 5.819, "c": 7.14}, "sites": [["Ba", "1a", 0, 0, 0], ["Ba", "2d", "1/3", "2/3", 0.326], ["Sc", "2d", "1/3", "2/3", 0.8433], ["Mo", "1b", 0, 0, 0.5], ["O", "3e", 0.5, 0, 0], ["O", "6i", 0.157, 0.843, 0.6545]], "relaxed_in": "r²SCAN", "starting_structure": "a guess, made by putting other elements into another crystal's structure, and relaxing or resizing it with learned potentials"}, "values": {"net_doping_per_cm3": [1e+18, 1e+19, 1e+20, 1e+21], "seebeck_coefficient_microvolt_per_K": {"300 K": [-690, -492, -296, -117], "600 K": [-759, -560, -362, -167], "900 K": [-791, -592, -394, -195]}, "seebeck_coefficient_with_scattering_by_density_of_states_microvolt_per_K": {"300 K": [-622, -424, -236, -87], "600 K": [-718, -519, -323, -136], "900 K": [-761, -563, -365, -171]}, "seebeck_coefficient_by_axis_microvolt_per_K": {"a": {"300 K": [-690, -492, -297, -118], "600 K": [-762, -564, -366, -170], "900 K": [-795, -596, -398, -200]}, "c": {"300 K": [-687, -489, -293, -111], "600 K": [-748, -550, -352, -154], "900 K": [-775, -577, -378, -177]}}, "conductivity_over_relaxation_time_1e18_per_ohm_m_s": {"300 K": [0.022, 0.22, 2.1, 20], "600 K": [0.018, 0.18, 1.8, 16], "900 K": [0.014, 0.14, 1.4, 13]}, "conductivity_over_relaxation_time_by_axis_1e18_per_ohm_m_s": {"a": {"300 K": [0.025, 0.25, 2.5, 23], "600 K": [0.021, 0.21, 2.0, 19], "900 K": [0.017, 0.17, 1.7, 16]}, "c": {"300 K": [0.015, 0.15, 1.5, 14], "600 K": [0.012, 0.12, 1.2, 11], "900 K": [0.0091, 0.091, 0.9, 8.1]}}, "fermi_level_above_the_conduction_band_bottom_eV": {"300 K": [-0.14, -0.08, -0.01, 0.07], "600 K": [-0.34, -0.22, -0.1, 0.04], "900 K": [-0.56, -0.38, -0.2, 0.0]}, "conductivity_mass_in_electron_masses": {"300 K": [1.3, 1.3, 1.3, 1.4], "600 K": [1.6, 1.6, 1.6, 1.8], "900 K": [2.0, 2.0, 2.0, 2.2]}, "seebeck_mass_in_electron_masses": {"300 K": [4.6, 4.6, 4.6, 4.3], "600 K": [3.9, 3.9, 3.9, 3.6], "900 K": [3.3, 3.3, 3.3, 3.1]}, "highest_power_factor_over_relaxation_time_1e10_W_per_m_K2_s": {"300 K": 29, "600 K": 45, "900 K": 50}, "doping_at_that_power_factor_per_cm3": {"300 K": 6e+20, "600 K": 8e+20, "900 K": 1e+21}, "seebeck_coefficient_at_that_power_factor_microvolt_per_K": {"300 K": -159, "600 K": -183, "900 K": -195}, "gap_of_these_bands_eV": 3.15}, "ground_state": {"method": "r²SCAN", "program": "dft", "energy_above_hull_meV_per_atom": 0, "magnetic_order": "none"}, "notes_on_the_results": {"notes": ["The bands are r²SCAN's, corrected by a fit to HSE06's own levels at 36 k-points. Near the edges the fit misses a point that is left out of it by about 2 meV, on average.", "The bands have a gap of 3.15 eV, against a gap of 2.23 eV in r²SCAN with spin–orbit coupling.", "Within 0.3 eV of their bottom, the conduction bands have minima at Γ (one valley), at L (3 valleys, 0.01 eV higher), at Γ (one valley, 0.12 eV higher) and at Γ (one valley, 0.18 eV higher). Valleys with a barrier of under 15 meV between them count as one.", "The highest power factor is sought among the dopings of 10¹⁷ to 10²¹ per cm³ that give the coefficient the carriers' own sign, and leave the Fermi level within 0.5 eV of the gap. At 900 K it is still rising at one of those limits."]}, "run_times": {"this_property": ["r²SCAN+SOC single point with band energies, 3 runs (15 atoms, 4×4×4 k-mesh): from 10 s (bands at 6 k-points) to 33 s (bands at 104 k-points) on 16 vCPUs (AMD EPYC), summing to 58 s.", "Gaussian-process model of a hybrid's correction to the bands, 3 runs: 1 to 2 s each on 4 vCPUs (AMD EPYC), summing to 5 s.", "HSE06+SOC single point with band energies, 2 runs (15 atoms, 18 k-points, light settings): 2.0 min (bands at 12 k-points) and 2.8 min (bands at 18 k-points) on 16 vCPUs (AMD EPYC).", "BoltzTraP2, band interpolation and Boltzmann transport (15 atoms, 12 bands, 99 irreducible k-points): 6 s on 4 vCPUs (AMD EPYC).", "BoltzTraP2, band interpolation and search for valleys (15 atoms, 12 bands, 99 irreducible k-points): 3 s on 4 vCPUs (AMD EPYC).", "Together these used 93 vCPU-minutes."]}}